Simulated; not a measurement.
{"reaction": "GeCl3(NEtMe) → GeCl3(NHMe) + C2H4", "what": "Loss of an alkene from NEtMe in trichloro(ethylmethylamino)germane, in the gas", "ligands": {"NEtMe": "ethylmethylamido", "NHMe": "methylamido"}, "about": "Each species is calculated as one uncharged molecule in vacuum, in its lowest form found, whatever its form in a real solid, liquid or vapour. Molecules are chosen to fill series, and some have never been made.", "series": ["Loss of an alkene from NEtMe in MCl3(NEtMe), in the gas", "Loss of an alkene from X in GeCl3X, in the gas", "Loss of an alkene from NEtMe in Ge(NEtMe)Z3, in the gas"], "method": {"program": "The DFT code, in Gaussian basis sets, with all electrons and scalar relativity (X2C).", "structures": "Shapes, conformers and spins were searched with the learned potential OrbMol-v2. The lowest few of each spin were then relaxed in PBE0-D3(BJ), which also gave the harmonic vibrations. That used x2c-TZVPPall on C and H, and the energies' basis on other atoms.", "energies": "Single points on those structures, each with a search for lower electronic states, in x2c-TZVPPall (quadruple zeta from K on) with added diffuse functions, and with no counterpoise correction. Open shells are unrestricted, and so is a singlet where that lowers it. Each species has the spin that is lowest in ωB97M-V, which is the main method. ωB97M(2) is a double hybrid.", "CCSD(T)": "On restricted Hartree–Fock orbitals, in x2c-TZVPPall, plus MP2's change on going to x2c-QZVPPall with added diffuse functions. Hf to Hg instead have cc-pwCVTZ-PP and cc-pwCVQZ-PP, with core potentials. The valence is correlated, with any shells just under it, and the rest is frozen. It isn't extrapolated to a complete basis.", "thermal_terms": "An ideal gas at 1 bar, of rigid rotors with PBE0-D3(BJ)'s unscaled harmonic vibrations. The entropy of modes under about 100 cm⁻¹ is damped by Grimme's formula. Only one conformer counts, so entropies and free energies of floppy molecules are rough. All the methods share these terms, and the spin–orbit shift.", "charges_and_bond_orders": "Intrinsic charges and spin populations come from the DFT code's own form of intrinsic atomic orbitals, and bond orders are Wiberg–Mayer indices in similar orbitals.", "spin_orbit_coupling": "Only degenerate radicals' first-order lowering is counted, from their PBE0 orbitals, or for a free atom from the DFT code's built-in PBE atom."}, "check_against_measurements": "This kind of step is unchecked, as the check had no such case. On 16 measured enthalpies of reductive elimination (of H2, CH4, SiH4 or a halogen, mostly from groups 13 and 14), ωB97M-V is off by a mean of 11 kJ/mol (3.7%), and passes the marks that were set beforehand.", "check_of_the_search": "Of 139 random reactions that were searched again, with 2.5 times the effort and other random starts, 0 of 263 species and 2 of 32 saddles came out over 4 kJ/mol lower. The largest fall in a barrier was 41 kJ/mol (13%). The reaction enthalpies moved by a mean of 0.1 kJ/mol (0.04%). That leaves out 1 whose repeat hadn't ended.", "products_less_reactants": {"enthalpy_at_298_K_kJ_per_mol": {"ωB97M-V": 80.1, "PBE0-D3(BJ)": 93.4, "r²SCAN-D4": 83.9, "ωB97M(2)": 82.7, "CCSD(T)": 77.8}, "agreement": "The 5 values agree on its sign. They span 16 kJ/mol, or 20% of ωB97M-V's.", "its_parts_kJ_per_mol": {"ωB97M-V electronic energy": 90.8, "spin–orbit shift": 0.0, "PBE0-D3(BJ) zero-point energy": -14.1, "heating to 298 K": 3.4}, "PBE0-D3(BJ)_entropy_at_298_K_J_per_mol_K": 169, "ωB97M-V_Gibbs_energy_at_1_bar_kJ_per_mol": {"298 K": 30, "500 K": -6, "700 K": -41}, "D3(BJ)_dispersion's_part_of_PBE0's_value_kJ_per_mol": 14.6}, "barrier": {"path": "One step, in the reactant's spin, in which a hydrogen moves from the alkyl group's second carbon to the ligand's donor atom, whose bond to that group breaks. No other mechanism was searched, and one may be faster.", "search": "It's the lowest found in 16 tries with the learned potential OrbMol-v2, refined in PBE0-D3(BJ). Only the potential's own saddle, which lies close by, was followed downhill to both sides.", "check_against_measurements": "This kind of step is unchecked, as the check had no such case. A check on 9 measured activation energies (of β-hydride elimination from alkyls of B, Al and Ga, and of the decay of SiH4, Si2H6 and GeH4) missed its marks, as only 5 gave a saddle in PBE0. With ωB97M-V added for such saddles, 9 of the same cases give one, and ωB97M-V is off by a mean of 10 kJ/mol (6.3%), and most on Si2H6, whose saddle lies under its products. Its changes between like molecules are 83% off, and too few are clear for a verdict.", "from_the_separate_reactants_to_the_saddle_without_tunnelling": {"enthalpy_at_298_K_kJ_per_mol": {"ωB97M-V": 302.1, "PBE0-D3(BJ)": 284.8, "r²SCAN-D4": 268.5, "ωB97M(2)": 300.8, "CCSD(T)": 298.7}, "agreement": "The 5 values agree on its sign. They span 34 kJ/mol, or 11% of ωB97M-V's.", "its_parts_kJ_per_mol": {"ωB97M-V electronic energy": 319.4, "spin–orbit shift": 0.0, "PBE0-D3(BJ) zero-point energy": -17.3, "heating to 298 K": 0.0}, "PBE0-D3(BJ)_entropy_at_298_K_J_per_mol_K": 0, "ωB97M-V_Gibbs_energy_at_1_bar_kJ_per_mol": {"298 K": 302, "500 K": 302, "700 K": 302}, "D3(BJ)_dispersion's_part_of_PBE0's_value_kJ_per_mol": -0.1}, "saddle_in_PBE0-D3(BJ)": {"imaginary_wavenumber_cm⁻¹": 1044, "breaking": [{"bond": "C–H", "length_Å": 1.757, "order": 0.25}, {"bond": "N–C", "length_Å": 1.59, "order": 0.8}], "forming": [{"bond": "N–H", "length_Å": 1.13, "order": 0.6}], "moving_hydrogen's_intrinsic_charge_e": 0.3, "centre's_intrinsic_charge_e": 1.04, "atoms_Å": "Ge 0.000 0.000 0.000; Cl -2.101 -0.365 -0.153; Cl 0.448 1.969 -0.723; Cl 0.563 -0.132 2.044; C 2.723 -2.861 -0.666; C 2.544 -1.412 -0.770; N 0.964 -1.363 -0.933; C 0.578 -1.400 -2.361; H 1.019 -2.438 -0.592; H 3.146 -3.375 -1.522; H 3.060 -3.239 0.293; H 2.767 -0.835 0.129; H 2.951 -0.900 -1.643; H 0.876 -0.478 -2.859; H 1.097 -2.250 -2.808; H -0.497 -1.543 -2.460"}}, "rates": {"method": "Transition-state theory for this one path, with no tunnelling or recrossing. It's capped where the step or its reverse would outrun the collisions of hard spheres 5 Å across. It's the forward rate alone, in the high-pressure limit, so a small molecule at a reactor's pressure can be far slower, and a surface far faster. The rates aren't checked against measurements, and an error of 10 kJ/mol changes one 8-fold at 300 °C. The methods share their entropies, whose error can be tenfold too, and isn't in the spread.", "200 °C": {"log10_of_the_rate_per_s": {"ωB97M-V": -20.4, "PBE0-D3(BJ)": -18.5, "r²SCAN-D4": -16.7, "ωB97M(2)": -20.2, "CCSD(T)": -20.0}, "spread_across_methods_in_powers_of_ten": 3.7, "in_ωB97M-V": {"set_by": "the saddle", "ΔH_kJ_per_mol": 303, "log10_of_the_prefactor_of_exp(−ΔH/RT)_per_s": 13.0}}, "300 °C": {"log10_of_the_rate_per_s": {"ωB97M-V": -14.5, "PBE0-D3(BJ)": -12.9, "r²SCAN-D4": -11.4, "ωB97M(2)": -14.3, "CCSD(T)": -14.2}, "spread_across_methods_in_powers_of_ten": 3.1, "in_ωB97M-V": {"set_by": "the saddle", "ΔH_kJ_per_mol": 303, "log10_of_the_prefactor_of_exp(−ΔH/RT)_per_s": 13.1}}, "400 °C": {"log10_of_the_rate_per_s": {"ωB97M-V": -10.3, "PBE0-D3(BJ)": -9.0, "r²SCAN-D4": -7.7, "ωB97M(2)": -10.2, "CCSD(T)": -10.0}, "spread_across_methods_in_powers_of_ten": 2.6, "in_ωB97M-V": {"set_by": "the saddle", "ΔH_kJ_per_mol": 303, "log10_of_the_prefactor_of_exp(−ΔH/RT)_per_s": 13.2}}}, "species": [{"species": "GeCl3(NEtMe)", "name": "trichloro(ethylmethylamino)germane", "formula": "C3H8Cl3GeN", "spin": "singlet", "starts_relaxed": {"by the learned potential": 24, "by DFT, until clearly higher": 3}, "in_PBE0-D3(BJ)": {"bonds_to_the_centre": [{"ligand": "Cl", "count": 1, "distances_Å": {"Ge–Cl": 2.146}, "bond_order": 0.83, "relaxed_force_constant_N_per_m": 235, "ligand's_intrinsic_charge_e": -0.31}, {"ligand": "Cl", "count": 2, "distances_Å": {"Ge–Cl": 2.126}, "bond_order": 0.88, "relaxed_force_constant_N_per_m": 260, "ligand's_intrinsic_charge_e": -0.28}, {"ligand": "NEtMe", "count": 1, "distances_Å": {"Ge–N": 1.795}, "bond_order": 0.9, "relaxed_force_constant_N_per_m": 354, "ligand's_intrinsic_charge_e": -0.22}], "angles_degrees": {"Cl–Ge–Cl": [106, 107, 109], "Cl–Ge–N": [109, 110, 115]}, "centre's_charge_e": {"intrinsic": 1.1, "Bader": 2.03}, "dipole_moment_D": 2.92, "highest_filled_level_eV": -7.19, "orbital_gap_eV": 5.68, "zero_point_energy_kJ_per_mol": 302.9, "entropy_at_298_K_J_per_mol_K": 457, "strongest_harmonic_infrared_bands_[cm⁻¹,km/mol]": [[427, 82], [443, 56], [458, 50], [1024, 68], [1222, 61]], "atoms_Å": "Ge 0.000 0.000 0.000; Cl 0.690 -1.984 -0.443; Cl -0.408 0.911 -1.877; Cl 1.595 1.028 0.954; C -1.111 -1.405 3.023; C -1.338 -0.008 2.469; N -1.474 0.080 1.022; C -2.673 -0.522 0.470; H -1.923 -2.084 2.756; H -0.178 -1.830 2.647; H -1.051 -1.372 4.112; H -0.521 0.648 2.774; H -2.252 0.420 2.894; H -2.719 -1.609 0.597; H -3.545 -0.081 0.962; H -2.748 -0.299 -0.595"}}, {"species": "GeCl3(NHMe)", "name": "trichloro(methylamino)germane", "formula": "CH4Cl3GeN", "spin": "singlet", "starts_relaxed": {"by the learned potential": 16, "by DFT, until clearly higher": 1}, "in_PBE0-D3(BJ)": {"bonds_to_the_centre": [{"ligand": "Cl", "count": 2, "distances_Å": {"Ge–Cl": 2.123}, "bond_order": 0.88, "relaxed_force_constant_N_per_m": 264, "ligand's_intrinsic_charge_e": -0.28}, {"ligand": "Cl", "count": 1, "distances_Å": {"Ge–Cl": 2.141}, "bond_order": 0.84, "relaxed_force_constant_N_per_m": 243, "ligand's_intrinsic_charge_e": -0.31}, {"ligand": "NHMe", "count": 1, "distances_Å": {"Ge–N": 1.794}, "bond_order": 0.91, "relaxed_force_constant_N_per_m": 351, "ligand's_intrinsic_charge_e": -0.24}], "angles_degrees": {"Cl–Ge–Cl": [106, 108, 111], "Cl–Ge–N": [108, 109, 115]}, "centre's_charge_e": {"intrinsic": 1.12, "Bader": 2.04}, "dipole_moment_D": 2.6, "highest_filled_level_eV": -7.83, "orbital_gap_eV": 6.26, "zero_point_energy_kJ_per_mol": 154.6, "entropy_at_298_K_J_per_mol_K": 407, "strongest_harmonic_infrared_bands_[cm⁻¹,km/mol]": [[431, 71], [448, 100], [520, 102], [1122, 80], [3027, 50]], "atoms_Å": "Ge 0.000 0.000 0.000; Cl -0.949 0.489 -1.835; Cl -1.035 1.092 1.523; Cl 2.023 0.635 -0.012; C -1.303 -2.455 0.380; N -0.024 -1.781 0.212; H -1.777 -2.271 1.349; H -1.988 -2.128 -0.403; H -1.160 -3.529 0.258; H 0.684 -2.091 0.863"}}, {"species": "C2H4", "name": "ethylene", "formula": "C2H4", "smiles": "C=C", "spin": "singlet"}], "run_times": ["search over shapes, conformers and spins, with the learned potential OrbMol-v2, 3 runs (6 to 16 atoms): 14 to 69 s each on 4 vCPUs (AMD EPYC).", "PBE0-D3(BJ) relaxations and vibrations, in the DFT code (16 atoms): 478 s on 8 vCPUs (AMD EPYC).", "single points in four functionals, with PBE0's charges and bond orders, in the DFT code, 2 runs (16 atoms): 139 to 368 s each on 8 vCPUs (AMD EPYC, Intel Xeon).", "PBE0-D3(BJ) relaxations and vibrations, in the DFT code, 2 runs (6 to 10 atoms): 10 to 344 s each on 4 vCPUs (AMD EPYC).", "single points in four functionals, with PBE0's charges and bond orders, in the DFT code, 2 runs (6 to 10 atoms): 17 to 105 s each on 4 vCPUs (AMD EPYC).", "CCSD(T) in a triple-zeta basis, and MP2 in a quadruple-zeta one, in the DFT code, 3 runs (10 to 16 atoms): 73 to 408 s each on 16 vCPUs (AMD EPYC).", "CCSD(T) in a triple-zeta basis, and MP2 in a quadruple-zeta one, in the DFT code (6 atoms): 5 s on 4 vCPUs (AMD EPYC).", "search for the saddle point, with the learned potential OrbMol-v2 (16 atoms): 264 s on 4 vCPUs (AMD EPYC).", "PBE0-D3(BJ) saddle search and vibrations, in the DFT code (16 atoms): 167 s on 8 vCPUs (AMD EPYC)."]}